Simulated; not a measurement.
{"fragment": "AlH(CH3)", "formula": "AlCH4", "face": "RuAl(110)", "about": "Part of a network of reactions for the thermal atomic layer deposition of RuAl on itself. The slab was cut from the crystal at rev-vdW-DF2's lattice (a = 2.993 Å), and is 6.3 Å thick, with its lowest 50% of atoms held and Al and Ru outermost. In rev-vdW-DF2 its surface energy is 42% above that of the lowest face that was tried, (100), at chemical potentials midway between those of the film's equilibria with its two neighbouring solids. In rev-vdW-DF2's tests of this slab with Cl, CO and an adatom, a finer k-mesh than the energies' moved an energy of adsorption by up to 0.007 eV (0.4%), a wider cell (where the site was the same) by 0.01 eV (0.6%), and more held layers by 0.05 eV (2.7%), where the percentages are of those energies' mean size. The clean slab has no moment in rev-vdW-DF2, but r²SCAN+rVV10 has a magnetic state that is 1 meV an atom lower, which isn't used.", "method": "Plane-wave PAW DFT. rev-vdW-DF2 made the structures and vibrations, from starts that learned potentials proposed, and r²SCAN+rVV10, optB88-vdW and RPBE are single points on those structures. optB88-vdW is close kin to rev-vdW-DF2, so their agreement shows little, and RPBE has no dispersion, so it binds large fragments too weakly. A star marks what is adsorbed. Each fragment is alone in its cell on a clean face, where a film that grows is crowded and rough. Energies are electronic, with no zero-point energy unless they say so. The slab is Al32Ru32, with its lowest 32 atoms held, in a cell of 1.01 nm² by 25 Å, with a dipole correction. Its k-mesh is 2×2 shifted for structures and 3×3 for energies, which are extrapolated from a Gaussian smearing of 0.2 eV. Each energy had a search for lower electronic states. rev-vdW-DF2's also tested for a magnet, and the other methods have spin only where it found one. Free molecules and solids were relaxed in rev-vdW-DF2 too, in cells and meshes of their own, and each method has one cutoff for them and the slab. Atoms count as bonded within 1.22 times the sum of their covalent radii plus 0.1 Å, and hollows of different stacking aren't told apart. Wavenumbers are with the slab held still, so by the reduced mass the stretch of a bond to one of its atoms is too low, by up to about half where that atom is much the lighter.", "search": "The learned potential PET-MAD relaxed 40 starts, which were made by docking it at random sites. It then tried 16 changes to the lowest. Another learned potential relaxed 96 more starts. DFT relaxed 2 of the proposed structures.", "known_errors": ["Against 9 binding energies of H, O and small molecules on Ru, Rh and Ir, derived from measurements, the mean absolute error was 0.33 eV (29% of the mean size) in rev-vdW-DF2, 0.49 (43%) in r²SCAN+rVV10, 0.33 (29%) in optB88-vdW and 0.29 (25%) in RPBE. In rev-vdW-DF2, all of them were too strong. RPBE's error is mostly that of NH₃ and two alkanes, which it binds too weakly or not at all. In rev-vdW-DF2, 7 differences between them of over 0.2 eV (0.61 on average) were 25% off, and 100% had the right sign. So rev-vdW-DF2 missed our pass mark (0.2 eV and 25%, with differences under 50% off and 85% right in sign). Trends between faces are barely tested. No measured case had a halogen, a precursor or a large ligand, or was on Mo or a compound.", "In all 26 whole reactions that were checked against tabulated enthalpies (of metal halides, carbonyls and RuO₄), all four methods put the way from the gaseous precursor to the film too far uphill, by a mean 1.6 to 1.9 eV a molecule (47% to 57% of the mean size). Their spread doesn't show this error, and how it's shared among the steps is unknown.", "A random 75 early fragments were searched again, about three times as hard and from another seed. In rev-vdW-DF2 that found a state over 0.1 eV lower (3% of a mean formation energy) in 6 of them, by at most 0.8 eV. The larger ones among them had had about 50 to 65 starts on PET-MAD, where later ones have 112."], "first_starts_that_became_something_else_on_PET-MAD": {"Al(CH3)* + H*": 4, "AlH* + CH3*": 3}, "formation_energy_eV": {"reaction": "Al(solid) + CH4(g) → AlH(CH3)*", "rev-vdW-DF2": -1.68, "r²SCAN+rVV10": -1.88, "optB88-vdW": -1.73, "RPBE": -1.24, "range": "0.64 eV, 39% of their mean size (0.20 eV without RPBE)", "signs": "agree"}, "in_rev-vdW-DF2": {"bonded": "Al to 2 Al and 2 Ru; H to 1 Ru", "bonds_to_the_slab_Å": {"Al1–Ru(s)": [2.44, 2.49], "Al1–Al(s)": [2.88, 2.88], "H6–Ru(s)": [1.67]}, "own_bonds_Å": {"Al1–C2": 1.96, "C2–H3": 1.1, "C2–H4": 1.1, "C2–H5": 1.1, "Al1–H6": 1.98}, "bader_charge_e": 0.81, "bader_charges_e": {"Al1": 1.86, "C2": -0.73, "H3": 0.01, "H4": 0.01, "H5": 0.01, "H6": -0.35}, "work_function_eV": {"clean": 4.91, "with_it": 4.72}, "d_band_centre_of_the_bonded_atoms_when_clean_eV": -0.83, "largest_move_of_a_slab_atom_Å": 0.14, "wavenumbers_cm-1": "47 73 87 161 197 246 274 609 619 646 659 1165 1390 1400 1749 2933 3005 3025", "structure_Å": "Al1 0.00 0.00 1.95; C2 0.14 0.20 3.89; H3 -0.87 0.28 4.34; H4 0.63 -0.68 4.33; H5 0.71 1.09 4.17; H6 -1.13 -1.61 1.72; Al(s) -1.71 1.20 -0.03; Al(s) 1.71 -1.21 -0.03; Ru(s) -0.91 -1.29 0.09; Ru(s) 0.90 1.27 0.01"}, "run_times": ["a search for a fragment's poses with the learned potential PET-MAD (70 atoms): 175 s on 16 vCPUs (AMD EPYC).", "relaxations with a learned potential, and not DFT (70 atoms): 8 s on one shared H100.", "rev-vdW-DF2 relaxation of a slab, 3 runs (64 to 70 atoms): 22 to 257 s each on 16 vCPUs (AMD EPYC, Intel Xeon).", "rev-vdW-DF2 single point on a slab, with a search for lower electronic states, 3 runs (64 to 70 atoms): 15 to 615 s each on 16 vCPUs (AMD EPYC, Intel Xeon).", "r²SCAN+rVV10 single point on a slab, with a search for lower electronic states, 2 runs (64 to 70 atoms): 202 to 277 s each on 16 vCPUs (Intel Xeon).", "optB88-vdW single point on a slab, with a search for lower electronic states, 2 runs (64 to 70 atoms): 29 to 93 s each on 16 vCPUs (AMD EPYC, Intel Xeon).", "RPBE single point on a slab, with a search for lower electronic states, 2 runs (64 to 70 atoms): 24 to 46 s each on 16 vCPUs (AMD EPYC, Intel Xeon).", "rev-vdW-DF2 force constants of an adsorbate by finite differences in the DFT code (70 atoms): 470 s on 16 vCPUs (Intel Xeon)."]}